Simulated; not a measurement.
{"formula": "Zr4NbTe4", "space_group": "I4/m", "property": "optical response and colour of a metal", "method": {"name": "r²SCAN", "program": "dft", "known_error": "In our tests on 21 metals, its reflectance near 633 nm missed the measured one by 4 percentage points in the median, but by 19 to 28 in copper, TiN and AuAl₂, and in an earlier test by 38 in VN."}, "notes": ["The spectrum is that of independent particles, without local fields or spin–orbit coupling. The free electrons' damping isn't calculated, but taken as 0.1 eV. The transitions between bands are smeared by 0.1 eV, and their lifetimes, which would smooth peaks and dips, are left out.", "A reflectance is a flat surface's at normal incidence, and the colour is that of its mirror reflection in daylight. They and ε are means over polarisations. The film is free-standing and has that mean ε, and the sunlight is AM1.5G. The sphere is far smaller than the wavelength, and a value for a range is a mean over photon energy.", "The lowest plasmon is taken as the first energy at which ε₁ rises through zero with an ε₂ under 2, or under 5 if that zero is sharp. The strongest peak of energy loss can lie far higher. Over 8 eV ε₁ often grazes zero, so the plasmon can be many eV wide, and another zero could have counted. Its energy hasn't been tested against measurement."], "structure": {"cell": {"a": 10.719, "c": 3.898}, "sites": [["Zr", "8h", 0.3145, 0.377, 0], ["Nb", "2a", 0, 0, 0], ["Te", "8h", 0.0561, 0.2803, 0]], "relaxed_in": "r²SCAN", "starting_structure": "a calculated one, made by putting other elements into a structure from the Materials Project or the Crystallography Open Database and relaxing it with the learned potential PET-OMat"}, "values": {"unscreened_plasma_energy_of_free_electrons_eV": 2.44, "least_unscreened_plasma_energy_over_polarisations_eV": 2.14, "polarisation_of_plasmon_and_onset": "along c", "lowest_plasmon_eV": 18.21, "interband_onset_eV": null, "reflectance_percent": {"450 nm": 38, "550 nm": 44, "633 nm": 51, "650 nm": 52}, "permittivity_at_633_nm": {"ε1": -2.0, "ε2": 14}, "interband_ε2": {"0.5 eV": 52, "0.75 eV": 37, "1 eV": 29, "1.25 eV": 25, "1.5 eV": 24, "2 eV": 13, "3 eV": 9.1, "5 eV": 8.6}, "plasmonic_quality_−ε1/ε2_at_633_nm": 0.14, "colour_CIELAB": {"L*": 72, "a*": 3, "b*": 8, "C*": 9}, "sunlight_absorbed_by_an_opaque_piece_percent": 49, "daylight_through_a_10_nm_film_percent": 37, "width_of_hyperbolic_range_eV": 0.0, "absorption_of_a_small_sphere_in_water_um2_per_um3": {"400 to 700 nm": 20, "700 to 1350 nm": 6.1}, "mean_interband_ε2_from_800_to_2500_nm": 32}, "ground_state": {"method": "r²SCAN", "program": "dft", "energy_above_hull_meV_per_atom": 0, "magnetic_order": "none"}, "notes_on_the_results": {"notes": ["The free electrons' plasma energy is 2.44 eV (2.1 across c and 2.9 along c). The plasmon is given for light polarised along c, where the crystal conducts best. That polarisation's ε₁ first rises through zero at 0.59 eV, but with an ε₂ of 45 that is too damped to count as a plasmon. The lowest zero that is sharp, or has little loss, is the plasmon at 18.21 eV.", "For light polarised along c, the ε₂ of the transitions between bands is already over 1 at 0.3 eV, the lowest energy that is looked at, so no onset is given. A clear window, in which it stays under 1 just above the plasmon, is looked for only where the plasmon lies under 5 eV.", "At 633 nm, depending on the polarisation, it reflects 48% across c and 56% along c, a contrast of 8 points.", "The absorption of a small sphere of it in water has no strong, clear peak between 0.5 and 5 eV, but rises to 42 μm² per μm³ by 5 eV. The sphere's plasmon needs ε₁ near −3.5 and a small ε₂.", "From 2.07 eV to 2.71 eV, ε₁ is negative for one polarisation and positive for another, and that is the widest of several such stretches. But to count as hyperbolic it has to be larger in size than ε₂ in both, and no such range is 0.05 eV wide. Within that stretch it comes nearest at 2.40 eV, where ε is 2.1 + 9.2i across c and −2.4 + 11i along c."]}, "run_times": {"this_property": ["r²SCAN single point with independent-particle optics (9 atoms, 324 k-points, 88 empty bands, k·p interpolation between the k-points): 75 min on 4 vCPUs (AMD EPYC)."]}}